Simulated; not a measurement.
{"film": "amorphous SiO₂ with one OH group to six Si", "gas": "HCl", "method": "Plane-wave PAW DFT in VASP 6.6.1, at Γ, in fixed periodic cells with one neutral molecule or atom of the gas. The learned potential PET-MAD-S 1.6, with D3, proposed the sites and paths, and chose the optimiser's steps. Any structure here was then relaxed on r²SCAN+rVV10's own forces, with a cutoff of 400 eV and VASP's standard PAW datasets for most non-metals. Those settings also gave the vibrations, and leave multiple bonds such as N₂'s about 1% too long. Energies are single points at those structures, with more accurate datasets and a cutoff of 600 eV, in r²SCAN+rVV10, rev-vdW-DF2, PBE0-D3(BJ) and r²SCAN. The last lacks long-range dispersion, and any of them may prefer another site or path than the first's. Spin is assumed to be absent. Energies have no zero-point or thermal term, unless they say so.", "cells": "The film is modelled by 5 periodic cells, with no surface, which were chosen from 12 for a low energy and a wide gap. Each was built from chosen groups, with no dangling bond, by Wooten, Winer and Weaire's bond switching on our own rough springs, at a chosen 2.15 g/cm³, so its chemistry is assumed, and a deposited film has more defects. The learned potential PET-MAD-S 1.6 then relaxed each, with or without a brief anneal, and kept whichever of 60 or more local disturbances lowered it, and r²SCAN+rVV10 relaxed it to zero stress. This case tried 5 of them, with their atoms relaxed again in VASP.", "check_against_measurements": "This case has no verdict of its own. r²SCAN+rVV10's medians, with zero-point energy, were compared with measurements by marks that were set beforehand. Plain, melt-quenched amorphous SiO₂ passes, against silica glass. For He, Ne, H₂, O₂, Ar and N₂ the barriers to diffusion are off by 0.11 eV (14%) on average, and the permeabilities, at 200 to 1,000 °C, by a factor of 5. With Kr too, the permeabilities' activation energies are off by 0.16 eV (19%). Ar's barriers are too high, and O₂'s and N₂'s too low. SiO₂ of ordinary density that was built by bond switching is too open: its permeabilities are about 30 times too high, and their activation energies just miss their mark of 25%. A looser set of four barriers to diffusion, whose real films may differ from these cells, is off by 44%, and misses its mark of 35%. He's in amorphous ZrSiO₄ is within 1%, and water's is too low by under 10% in SiO₂ and by about a quarter in porous SiCOH, but H₂'s in hydrogenated carbon is six times too high. Against membranes that probably have pores or defects, with no mark, the activation energies of He and H₂ in SiC:H are six to eight times too high, and in the most methylated SiCOH, He's is about 20% too high and CO₂'s a third of the measured one. So a deposited film may pass a gas far more easily than these cells do.", "known_errors": "These are of the barrier to permeation in r²SCAN+rVV10, with percentages of the values' mean size. A case's cells scatter by 0.42 eV (37%) on average, as a standard deviation, so a median of five is itself rough. In cells of 22 films, nearly all of light elements, eight k-points or single points in a second code (our DFT code) each moved it by under 0.01 eV (under 1%) on average. Relaxing at the final settings moved it by 0.02 eV (1%), mostly through one cell that fell by a fifth. In the learned potential, eight copies of the cell with one molecule lowered it by 0.04 eV (3%) on average, and by up to 0.12 eV, in the 20 that converged. A harder search from another seed gave the same value, to 0.03 eV, in 24 of 28 cells, a lower one in two, a higher one in one, and no path in one. ", "film_alone": {"atoms_in_a_cell": {"Si": 36, "O": 75, "H": 6}, "density_g_per_cm3": 2.19, "median_gap_at_Γ_eV": {"r²SCAN+rVV10": 6.13, "rev-vdW-DF2": 5.36, "PBE0-D3(BJ)": 8.2, "r²SCAN": 6.26}}, "definitions": "A cell's path is the lowest that was found on which the gas can go on without end, in any one direction, through the periodic film. A window is a narrow place between two voids, and a top is a maximum of the energy along a path. The barrier to permeation is the highest top's energy minus the free gas's, and is negative where the whole path lies below that. The barrier to diffusion is that top's energy minus the cell's lowest site's, for a gas that has come to equilibrium among the sites. The gas has to stay whole, with no new covalent bond, though it may bind to a metal's ion, and H₂O, NH₃, HF and H₂ to any cation. Nothing here includes pinholes, cracks, grain boundaries, pores wider than a cell or transport after a reaction, any of which can carry far more in a real film. The potential searched the windows, dropping any hop in which the gas reacts, and it alone shows that a path joins up. DFT converged those of its tops that could be the highest, and their rivals, and then relaxed to both sides of the highest. A ring is a loop of the film's bonds at that top. The gas is followed in straight lines from the top to the minima on both sides, and may cross the smallest ring well before or after the top, which counts only if that ring is still whole. A larger ring is also named if one was found around the gas at the top. A top's lowest vibration is taken for the one along the path, and is left out. The gas's vibrations are harmonic, with the film held. One whose force constant is negative or under 0.05 eV/Å² is listed as soft, and is raised to that wherever it's used. The film's strain energy is that of its atoms as they stand, with the gas taken away, minus the relaxed film's. Two of the film's atoms count as bonded up to 0.33 Å beyond their covalent radii's sum, but not a metal to a metal, Si or Ge, nor two cations that only share an edge. A bond is listed as broken or made only if their distance also changes by more than 0.5 Å.", "cells_with_a_value": 5, "doubts": ["Some of these results are doubtful; see the notes after them."], "median_barrier_to_permeation_eV": {"r²SCAN+rVV10": 0.7, "rev-vdW-DF2": 0.74, "PBE0-D3(BJ)": 0.79, "r²SCAN": 1.0}, "methods_with_dispersion_agree_on_that": {"on_the_sign": true, "spread_eV": 0.09, "as_a_percent_of_r²SCAN+rVV10's": 13}, "median_barrier_to_diffusion_eV": {"r²SCAN+rVV10": 1.16, "rev-vdW-DF2": 1.09, "PBE0-D3(BJ)": 1.18, "r²SCAN": 1.19}, "r²SCAN+rVV10's_medians_with_the_gas's_zero-point_energy_eV": {"permeation": 0.76, "diffusion": 1.16}, "rough_permeability": {"about": "By transition-state theory at each cell's highest top alone: (kT/h) × (q_top/q_gas) × exp(−E/kT) × L²/(3V) ÷ RT. E is the barrier to permeation with no zero-point energy, L the path's repeat and V the cell's volume. q_top is the partition function of the gas's vibrations there, less the lowest, and q_gas the free ideal gas's in a unit volume, both from the bottoms of their wells. Every method takes r²SCAN+rVV10's vibrations. For a dilute gas, the flux through a film is this times the difference in pressure, divided by the thickness. It leaves out other paths and tops, tunnelling, the film's own motion and any change in the film on heating. It's therefore uncertain by a power of ten at best, and by many where the barrier is high, the film is cold or the cells differ. At 25 °C the median cell's lowest site would be half full at about 1e5 Pa, above which the gas isn't dilute and this may not hold.", "median_log10_of_mol_per_m_s_Pa": {"25 °C": {"r²SCAN+rVV10": -27.9, "rev-vdW-DF2": -28.5, "PBE0-D3(BJ)": -29.3, "r²SCAN": -32.9}, "200 °C": {"r²SCAN+rVV10": -23.3, "rev-vdW-DF2": -23.6, "PBE0-D3(BJ)": -24.1, "r²SCAN": -26.4}, "400 °C": {"r²SCAN+rVV10": -20.8, "rev-vdW-DF2": -21.1, "PBE0-D3(BJ)": -21.5, "r²SCAN": -23.0}}, "r²SCAN+rVV10's_in_each_cell": {"25 °C": [-44.2, -20.8, -41.0, -23.7, -27.9], "200 °C": [-33.7, -18.6, -31.6, -20.6, -23.3], "400 °C": [-28.4, -17.4, -26.8, -18.9, -20.8]}}, "by_cell": {"cell 1": {"search": "The potential tried 73 windows and relaxed 41 hops among 102 sites, in 35,445 force calls. The path repeats after 12.0 Å. DFT was run at 1 of its 3 tops, and at 2 of rival paths.", "highest_top": {"energy_above_the_free_gas_eV": {"r²SCAN+rVV10": 1.64, "rev-vdW-DF2": 1.64, "PBE0-D3(BJ)": 1.74, "r²SCAN": 1.94}, "r²SCAN+rVV10": {"it_is": "the highest of a few structures that were relaxed across the path, as no saddle converged near the proposed one", "zero-point_energy_above_the_free_gas's_eV": 0.07, "gas's_wavenumbers_per_cm": [190, 260, 610, 800, 2180], "gas's_bonds_Å": [1.335], "nearest_contacts_Å": "H···O 1.56, Cl···H 2.07, Cl···H 2.30, H···O 2.59, H···Si 2.61, H···O 2.65", "gas's_Bader_charge": -0.01, "from_its_centre_to_the_untouched_film's_nearest_atom_Å": 0.68, "film's_largest_move_Å": "H 1.59", "film's_strain_energy_eV": 1.69, "film's_bonds_changed": "none", "gas's_atoms_from_its_centre_Å": "Cl 0.01 0.00 -0.04; H -0.37 0.09 1.24", "film's_atoms_within_4_Å_of_that_centre": "H -1.86 -0.46 -0.81; H 1.43 1.82 -0.03; O -2.32 -1.31 -0.78; O 2.35 1.57 -0.09; O -0.69 0.28 2.75; Si 2.84 0.10 0.41; O 2.64 -1.11 -0.67; O -2.67 1.09 0.58; O 2.36 -0.20 1.95; O 0.74 -1.66 -2.50; O -0.04 2.63 1.93; H -2.50 2.05 0.66; O -2.39 -1.45 2.04; Si 2.34 -1.43 -2.24; Si -3.02 -1.79 0.59; Si -0.12 1.73 3.26; O -0.65 -3.52 -1.20; Si -2.13 -0.36 3.19; Si -0.41 -2.79 -2.64"}}, "barrier_to_diffusion_eV": {"r²SCAN+rVV10": 2.07, "rev-vdW-DF2": 2.04, "PBE0-D3(BJ)": 2.17, "r²SCAN": 2.13}, "the_step_across_that_top_in_r²SCAN+rVV10": {"gas's_move_Å": 6.3, "film's_largest_move_Å": 0.4, "smallest_ring_found_that_the_gas_passes_through": "Si₈O₈", "larger_ring_found_around_the_gas_at_the_top": "Si₁₀O₁₀", "top_above_the_minima_on_its_two_sides,_at_the_relaxations'_settings_eV": [1.75, 1.6]}}, "cell 2": {"search": "The potential tried 73 windows and relaxed 85 hops among 78 sites, in 54,597 force calls. The path repeats after 11.9 Å. DFT was run at 3 of its 10 tops, and at 6 of rival paths.", "highest_top": {"energy_above_the_free_gas_eV": {"r²SCAN+rVV10": 0.3, "rev-vdW-DF2": 0.44, "PBE0-D3(BJ)": 0.34, "r²SCAN": 0.58}, "r²SCAN+rVV10": {"it_is": "a converged saddle", "zero-point_energy_above_the_free_gas's_eV": 0.05, "gas's_wavenumbers_per_cm": [130, 150, 220, 390, 2860], "gas's_bonds_Å": [1.285], "nearest_contacts_Å": "H···O 2.29, H···O 2.33, H···O 2.64, H···H 2.86, Cl···O 2.87, H···O 2.91", "gas's_Bader_charge": 0.01, "from_its_centre_to_the_untouched_film's_nearest_atom_Å": 2.42, "film's_largest_move_Å": "O 0.36", "film's_strain_energy_eV": 0.24, "film's_bonds_changed": "none", "gas's_atoms_from_its_centre_Å": "Cl 0.01 -0.02 0.02; H -0.36 0.86 -0.83", "film's_atoms_within_4_Å_of_that_centre": "O 2.16 0.60 -1.59; O -1.37 -2.53 0.22; O -2.62 1.20 -0.78; O -1.71 1.98 1.49; O 2.98 -0.50 0.75; Si -2.03 -1.82 1.55; O -2.88 -0.47 1.24; O -0.92 -1.47 2.66; Si -2.89 1.08 0.80; O 1.56 -2.73 1.07; Si 3.23 -0.34 -0.83; O 0.49 2.61 -2.12; Si 2.47 -1.62 1.80; O -0.06 0.97 3.36; O 1.66 -0.91 2.98; Si 0.16 -0.63 3.52; H -1.27 3.37 0.19; Si 1.99 2.01 -2.32; Si -1.26 1.99 3.06; O 3.11 -1.80 -1.52"}}, "barrier_to_diffusion_eV": {"r²SCAN+rVV10": 0.85, "rev-vdW-DF2": 0.98, "PBE0-D3(BJ)": 0.89, "r²SCAN": 0.88}, "the_step_across_that_top_in_r²SCAN+rVV10": {"gas's_move_Å": 2.5, "film's_largest_move_Å": 0.9, "smallest_ring_found_that_the_gas_passes_through": "Si₁₃O₁₃", "top_above_the_minima_on_its_two_sides,_at_the_relaxations'_settings_eV": [0.36, 0.1]}}, "cell 3": {"search": "The potential tried 72 windows and relaxed 74 hops among 106 sites, in 48,888 force calls. The path repeats after 11.7 Å. DFT was run at 1 of its 13 tops, and at 3 of rival paths.", "highest_top": {"energy_above_the_free_gas_eV": {"r²SCAN+rVV10": 1.45, "rev-vdW-DF2": 1.44, "PBE0-D3(BJ)": 1.5, "r²SCAN": 1.75}, "r²SCAN+rVV10": {"it_is": "a converged saddle", "zero-point_energy_above_the_free_gas's_eV": 0.07, "gas's_wavenumbers_per_cm": [170, 270, 480, 550, 2600], "gas's_bonds_Å": [1.303], "nearest_contacts_Å": "H···O 1.82, H···H 2.53, Cl···O 2.59, Cl···O 2.67, Cl···O 2.80, H···H 2.83", "gas's_Bader_charge": 0.0, "from_its_centre_to_the_untouched_film's_nearest_atom_Å": 2.0, "film's_largest_move_Å": "H 1.19", "film's_strain_energy_eV": 1.04, "part_of_that_which_stays_once_the_film_is_relaxed_without_the_gas_eV": 0.03, "film's_bonds_changed": "none", "gas's_atoms_from_its_centre_Å": "Cl -0.02 -0.01 0.03; H 0.64 0.42 -1.01", "film's_atoms_within_4_Å_of_that_centre": "O -0.41 -1.96 -1.64; O -0.35 2.63 0.14; O 0.96 -1.16 2.39; O 0.85 1.58 2.32; O 2.07 0.83 -2.06; Si 0.49 0.22 3.10; Si -1.91 -1.56 -2.11; O 0.17 -3.16 0.70; Si 0.67 2.87 1.39; O -1.98 -0.03 -2.64; Si 0.18 -3.29 -0.93; Si -1.94 2.94 -0.07; H 0.41 3.21 -1.45; Si 0.62 -2.73 2.20; O -3.04 -1.68 -0.93; O -1.11 0.15 3.44; O -2.23 2.52 -1.60; O -2.97 2.12 0.88; O 3.26 -1.37 -1.32; H 2.15 1.58 -2.69; Si 3.48 0.20 -1.56; O 2.09 3.28 0.77"}}, "barrier_to_diffusion_eV": {"r²SCAN+rVV10": 1.96, "rev-vdW-DF2": 1.91, "PBE0-D3(BJ)": 1.97, "r²SCAN": 1.99}, "the_step_across_that_top_in_r²SCAN+rVV10": {"gas's_move_Å": 4.6, "film's_largest_move_Å": 1.5, "smallest_ring_found_that_the_gas_passes_through": "Si₇O₇", "top_above_the_minima_on_its_two_sides,_at_the_relaxations'_settings_eV": [1.53, 0.58]}}, "cell 4": {"search": "The potential tried 72 windows and relaxed 29 hops among 71 sites, in 25,916 force calls. The path repeats after 12.1 Å. DFT was run at 2 of its 6 tops, and at 4 of rival paths.", "highest_top": {"energy_above_the_free_gas_eV": {"r²SCAN+rVV10": 0.46, "rev-vdW-DF2": 0.57, "PBE0-D3(BJ)": 0.49, "r²SCAN": 0.73}, "r²SCAN+rVV10": {"it_is": "a converged saddle", "zero-point_energy_above_the_free_gas's_eV": 0.06, "gas's_wavenumbers_per_cm": [90, 230, 370, 430, 2760], "gas's_bonds_Å": [1.292], "nearest_contacts_Å": "H···O 2.12, H···O 2.36, H···H 2.71, Cl···O 2.79, Cl···O 2.86, H···O 2.88", "gas's_Bader_charge": 0.01, "from_its_centre_to_the_untouched_film's_nearest_atom_Å": 2.24, "film's_largest_move_Å": "O 0.74", "film's_strain_energy_eV": 0.44, "film's_bonds_changed": "none", "gas's_atoms_from_its_centre_Å": "Cl 0.03 0.00 -0.01; H -1.21 -0.05 0.33", "film's_atoms_within_4_Å_of_that_centre": "O 0.48 1.93 1.96; O -0.99 -0.22 2.67; O 0.10 -2.18 -1.86; O -1.51 -0.02 -2.53; O 1.99 -0.43 -2.31; Si 0.08 0.90 3.12; Si -1.19 -1.62 -2.62; O 0.55 1.71 -2.85; O -3.30 -0.17 0.69; Si 1.68 -2.00 -2.22; Si 2.04 1.12 -2.71; Si -1.02 1.39 -3.17; O 1.46 3.39 -0.04; Si 0.68 3.39 1.36; O 2.61 -2.55 -1.04; O 1.42 0.13 3.54; H -3.76 -0.95 0.35; O 2.90 2.01 -1.69"}}, "barrier_to_diffusion_eV": {"r²SCAN+rVV10": 0.93, "rev-vdW-DF2": 0.96, "PBE0-D3(BJ)": 0.95, "r²SCAN": 0.97}, "the_step_across_that_top_in_r²SCAN+rVV10": {"gas's_move_Å": 3.7, "film's_largest_move_Å": 1.0, "smallest_ring_found_that_the_gas_passes_through": "Si₉O₉", "larger_ring_found_around_the_gas_at_the_top": "Si₁₀O₁₀", "top_above_the_minima_on_its_two_sides,_at_the_relaxations'_settings_eV": [0.45, 0.37]}}, "cell 5": {"search": "The potential tried 72 windows and relaxed 22 hops among 76 sites, in 20,468 force calls. The path repeats after 12.0 Å. DFT was run at 1 of its 5 tops, and at 0 of rival paths.", "highest_top": {"energy_above_the_free_gas_eV": {"r²SCAN+rVV10": 0.7, "rev-vdW-DF2": 0.74, "PBE0-D3(BJ)": 0.79, "r²SCAN": 1.0}, "r²SCAN+rVV10": {"it_is": "the highest of a few structures that were relaxed across the path, as no saddle converged near the proposed one", "zero-point_energy_above_the_free_gas's_eV": 0.06, "gas's_wavenumbers_per_cm": [90, 220, 510, 640, 2400], "gas's_bonds_Å": [1.316], "nearest_contacts_Å": "H···O 1.60, Cl···H 2.24, H···Si 2.66, H···Si 2.69, H···O 2.77, Cl···O 2.87", "gas's_Bader_charge": -0.03, "from_its_centre_to_the_untouched_film's_nearest_atom_Å": 0.51, "film's_largest_move_Å": "H 2.40", "film's_strain_energy_eV": 1.0, "film's_bonds_changed": "none", "gas's_atoms_from_its_centre_Å": "Cl -0.03 0.00 -0.02; H 1.08 -0.15 0.67", "film's_atoms_within_4_Å_of_that_centre": "H -1.71 -1.11 -0.99; O 2.39 0.23 1.50; O -2.18 -0.77 -1.75; O -1.28 1.69 -2.28; H -0.10 3.12 0.07; O -1.61 0.81 2.55; Si -1.47 0.17 -2.85; O 0.68 2.01 2.55; O 0.01 -0.27 -3.35; O 3.36 -0.26 -0.90; Si 2.00 1.13 2.82; Si 3.71 0.40 0.53; Si -0.83 2.10 3.12"}}, "barrier_to_diffusion_eV": {"r²SCAN+rVV10": 1.16, "rev-vdW-DF2": 1.09, "PBE0-D3(BJ)": 1.18, "r²SCAN": 1.19}, "the_step_across_that_top_in_r²SCAN+rVV10": {"gas's_move_Å": 5.7, "film's_largest_move_Å": 1.6, "smallest_ring_found_that_the_gas_passes_through": "Si₁₀O₁₀", "top_above_the_minima_on_its_two_sides,_at_the_relaxations'_settings_eV": [0.92, 0.6]}}}, "notes_on_the_results": {"doubts": ["The search in cell 2 stopped at its limit, so a lower path is more likely to have been missed there.", "The search in cell 3 stopped at its limit, so a lower path is more likely to have been missed there."]}, "run_times": ["r²SCAN+rVV10 relaxation and vibrations of the free gas, in VASP (2 atoms): 303 s on 16 vCPUs (Intel Xeon).", "single points in r²SCAN+rVV10, then rev-vdW-DF2, then r²SCAN, then PBE0-D3(BJ), in VASP, 16 runs (2 to 119 atoms): 176 to 2,023 s each on 16 vCPUs (AMD EPYC, Intel Xeon).", "r²SCAN+rVV10 relaxation of the film alone, in VASP, 11 runs (117 atoms): 204 to 1,306 s each on 16 vCPUs (AMD EPYC, Intel Xeon).", "the search for sites and paths with the learned potential PET-MAD-S 1.6, 5 runs (119 atoms): 2,812 to 10,692 s each on 16 vCPUs (AMD EPYC).", "r²SCAN+rVV10 relaxation of the gas at a site, in VASP, 20 runs (119 atoms): 139 to 1,159 s each on 16 vCPUs (AMD EPYC, Intel Xeon).", "r²SCAN+rVV10 search for the saddle at a top, in VASP, 23 runs (119 atoms): 368 to 1,753 s each on 16 vCPUs (AMD EPYC, Intel Xeon).", "r²SCAN+rVV10 relaxations from both sides of the highest top, in VASP, 5 runs (119 atoms): 963 to 2,340 s each on 16 vCPUs (AMD EPYC, Intel Xeon).", "single points in r²SCAN+rVV10, in VASP, 10 runs (117 atoms): 262 to 479 s each on 16 vCPUs (AMD EPYC, Intel Xeon).", "r²SCAN+rVV10 vibrations of the gas in the held film, in VASP, 10 runs (119 atoms): 585 to 1,040 s each on 16 vCPUs (AMD EPYC, Intel Xeon)."]}